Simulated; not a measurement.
{"formula": "Tl2Fe2USe4", "space_group": "C2/m", "property": "relaxed structure and formation energy", "method": {"name": "r²SCAN", "program": "dft", "known_error": "On compounds of Pa to Cm in our tests, with or without rVV10, it missed over 50 measured formation enthalpies by 0.07 to 0.08 eV per atom and 147 volumes by 2.2% on average. Its competing phases and elements may have used any of our builds. Put on one zero, their energies agreed within 0.13 meV per atom in nine of ten, but about one magnetic run in fifty ended in another state."}, "notes": ["A learned potential took the relaxation's first steps, and DFT finished it. No distortion of lower symmetry was looked for, except any that an order of spins or orbitals brings, so the crystal may be unstable against one.", "The values with spin–orbit coupling rest on a further run, with no atom moved and the spins started along c. All the others leave it out. With Pa to Cm we haven't tested the coupling's effect on the formation energy against measurement, and it can differ much between functionals and between programs.", "The hull is built from a list of measured and predicted phases of these elements, in the same method. Most of those were relaxed by a learned potential and then loosely by DFT, which in a few left the potential's cell as it was.", "In our tests the cohesive energies of 22 transition metals missed by 0.4 eV per atom on average, and a compound carries its elements' errors in proportion.", "In our tests the cohesive energies of Th to Cm missed by up to 1 eV per atom.", "Without spin–orbit coupling, which lowers free atoms of Tl, Pb, Bi and Po, the cohesive energy is too high.", "The states at the Fermi level are averaged over about 0.1 eV.", "A label such as Se1 counts that element's sites, in the structure's order.", "Our list of phases has no other structure of this formula, so none was compared.", "A partly filled 5f shell has several states in r²SCAN, and a calculation can end in one that is up to 0.1 eV per atom above the lowest, with another gap and another ranking of the magnetic orders. In our tests, r²SCAN's volumes for metals with moments on uranium ran from 4% too small to 7% too large.", "The moments on uranium are the spins alone, without the orbital moment, which opposes the spin and is usually as large or larger. The real moments on uranium, and their order, may be quite different, and in many such metals they vanish.", "Uranium has no stable isotope, so this crystal is radioactive.", "r²SCAN can give a metal moments that are too large, or that the real one lacks, and can choose the wrong order.", "r²SCAN puts the magnetic metals Cr, Fe and Co too low in energy beside many of their compounds, so this crystal's energy above the hull may be too high."], "caution": "Some of these results are doubtful; see the notes after them.", "structure": {"cell": {"a": 14.925, "b": 3.953, "c": 8.247, "beta": 108.9}, "sites": [["Tl", "4i", 0.1365, 0, 0.5697], ["Fe", "4i", 0.3077, 0, 0.0192], ["U", "2a", 0, 0, 0], ["Se", "4i", 0.2008, 0, 0.1889], ["Se", "4i", 0.4692, 0, 0.2304]], "relaxed_in": "r²SCAN", "before_relaxation": {"source": "a calculated one from the Alexandria database", "left_out_as_compressed": true, "compared_with": "the relaxed cell, which is over 3% larger"}}, "values": {"formation_energy_eV_per_atom": -0.744, "energy_above_hull_meV_per_atom": 66, "cohesive_energy_eV_per_atom": 3.97, "band_gap_eV": 0.0, "states_at_fermi_level_per_eV_per_atom": 0.22, "unenhanced_sommerfeld_coefficient_mJ_per_K2_per_mol_of_atoms": 0.52, "density_g_per_cm3": 7.75, "volume_Å3_per_atom": 25.58, "magnetic_order": "ferrimagnetic", "kind_of_order_is_decided_in_this_method": false, "net_moment_μB_per_formula_unit": 4.0, "formation_energy_with_spin_orbit_eV_per_atom": -0.709, "band_gap_with_spin_orbit_eV": 0.0, "states_at_fermi_level_with_spin_orbit_per_eV_per_atom": 0.25, "dimensions_of_bonding": 3, "is_polar": false, "nearest_neighbours_Å": {"Fe–Se": 2.44, "U–Se": 2.88, "Tl–Se": 3.26}, "neighbours": {"Tl": "7 Se at 3.26 to 3.67 Å", "Fe": "4 Se (1 at 2.44, 1 at 2.47 and 2 at 2.59 Å) and 2 Fe at 2.57 Å [FeSe₄ tetrahedron, angles 99 to 119°]", "U": "6 Se (4 at 2.88 and 2 at 2.90 Å) [USe₆ octahedron, angles 87 to 93°]", "Se1": "3 Fe (1 at 2.44 and 2 at 2.59 Å), 1 U at 2.90 Å and 3 Tl (2 at 3.26 and 1 at 3.57 Å)", "Se2": "1 Fe at 2.47 Å, 2 U at 2.88 Å and 4 Tl (2 at 3.29 and 2 at 3.67 Å)"}, "shortest_distances_of_other_pairs_Å": {"Fe–U": 3.53, "Tl–Fe": 3.76, "Tl–Tl": 3.86, "U–U": 3.95}, "lowest_mixture_of_other_formulas": [{"formula": "Tl2USe3", "space_group": "Fddd", "share_of_atoms": 0.667, "formation_energy_eV_per_atom": -1.077, "structure_is_from": "Alexandria"}, {"formula": "FeSe", "space_group": "P4/nmm", "share_of_atoms": 0.222, "formation_energy_eV_per_atom": -0.411, "structure_is_from": "the Materials Project"}, {"formula": "Fe", "share_of_atoms": 0.111}], "energy_above_that_mixture_meV_per_atom": 66}, "notes_on_the_results": {"notes": ["Through its 7 Se, Tl shares faces with 3 Tl and 1 U, edges with 4 Tl, 3 Fe and 1 U, and corners with 7 Fe and 6 U. Through its 4 Se, Fe shares edges with 3 Tl, 2 Fe and 2 U, and corners with 7 Tl, 2 Fe (Fe–Se–Fe 99°) and 1 U. Through its 6 Se, U shares faces with 2 Tl, edges with 2 Tl, 4 Fe and 2 U, and corners with 12 Tl and 2 Fe.", "The formation energy is relative to hcp Tl, ferromagnetic bcc Fe, α-U and trigonal Se.", "The magnetic order is undecided, since the lowest states are too close to rank with confidence.", "It has no gap, as the valence and conduction bands overlap, by at least 0.61 eV. DFT can miss strong correlation in the 5f bands of uranium, so the real states at the Fermi level may be quite different.", "With spin–orbit coupling it has no gap, as the valence and conduction bands, of both spins together, overlap by at least 0.60 eV. Without it there is none, as they overlap by at least 0.61 eV. The two overlaps come from different k-points, so a change in them needn't all be the coupling's."]}, "run_times": {"relaxation_and_ground_state": ["The learned potential PET-OMat, first guess at the structure, which DFT may not use (9 atoms): 9 s on 4 vCPUs (AMD EPYC).", "r²SCAN single point, 2 runs (9 atoms): 23 s (200 k-points, light settings) and 34 s (60 k-points, spin-polarised) on 4 vCPUs (Intel Xeon).", "r²SCAN single point, 4 runs (spin-polarised, light settings): from 30 s (9 atoms, 200 k-points) to 2.0 min (18 atoms, 120 k-points) on 16 vCPUs (Intel Xeon), summing to 4.5 min.", "r²SCAN relaxation, 8 runs (spin-polarised): from 1.8 min (9 atoms, 160 k-points, 10 steps) to 16 min (9 atoms, 200 k-points, 13 steps) on 16 vCPUs, summing to 60 min.", "r²SCAN relaxation, 2 runs (spin-polarised): 9.8 min (9 atoms, 441 k-points, 2 steps) and 94 min (18 atoms, 48 k-points, 22 steps) on 32 vCPUs (Intel Xeon).", "r²SCAN relaxation, with its SCF unconverged, 3 runs (spin-polarised): from 54 s (9 atoms, 160 k-points) to 4.7 min (9 atoms, 441 k-points) on 16 vCPUs, summing to 6.9 min.", "r²SCAN single point, 12 runs (spin-polarised, light settings): from 12 s (9 atoms, 200 k-points) to 2.8 min (18 atoms, 120 k-points) on 16 vCPUs, summing to 14 min.", "r²SCAN single point with band energies, 4 runs (9 atoms, 450 k-points, spin-polarised): from 1.7 min (bands at 26 k-points) to 3.4 min (bands at 282 k-points) on 16 vCPUs (Intel Xeon), summing to 9.5 min.", "r²SCAN single point with density of states (9 atoms, 96 k-points, 768-point k-mesh for the density of states, spin-polarised): 53 s on 16 vCPUs (Intel Xeon).", "r²SCAN+SOC single point with density of states (9 atoms, 96 k-points, 768-point k-mesh for the density of states): 96 s on 16 vCPUs (Intel Xeon).", "r²SCAN+SOC single point with band energies (9 atoms, 96 k-points, bands at 17 k-points): 18 s on 16 vCPUs (AMD EPYC).", "Together these used 82 vCPU-hours."]}}